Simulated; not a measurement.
{"formula": "Co4NiIr4", "space_group": "I4/mmm", "property": "Bader charges", "method": {"name": "r²SCAN, with Bader's analysis of the density", "program": "our DFT code", "known_error": "In our tests on over 100 crystals, our DFT code's and VASP's mean charges of an element differed by 0.01 e in the median, and by about 0.3 e at most, in perchlorates, where our DFT code's match a calculation with all the electrons."}, "notes": ["A Bader charge is not an oxidation state: in a salt it's usually smaller, and in an alloy it also counts how the atoms share the space.", "Our own script averages the atoms' charges, and gives any maximum of the density on a bond between two like atoms of a non-metal or metalloid to those atoms.", "Electrons between the atoms, as in an electride, count as an atom's unless the density has a maximum there.", "The values leave out spin–orbit coupling.", "The remaining notes are on the crystal's structure and ground state.", "r²SCAN puts the magnetic metals Cr, Fe and Co too low in energy beside many of their compounds, so one that has been made can seem unstable, most of all where that element is among its competing phases.", "r²SCAN can give a metal moments that are too large, or that the real one lacks, and can choose the wrong order."], "structure": {"cell": {"a": 7.821, "c": 3.654}, "sites": [["Co", "8i", 0.339, 0, 0], ["Ni", "2a", 0, 0, 0], ["Ir", "8h", 0.3348, 0.3348, 0]], "relaxed_in": "r²SCAN", "starting_structure": "a calculated one from the Alexandria database"}, "values": {"mean_charges_e": {"Co": 0.33, "Ni": 0.18, "Ir": -0.38}, "mean_basin_volumes_Å3": {"Co": 10.1, "Ni": 9.8, "Ir": 15.4}}, "ground_state": {"method": "r²SCAN", "program": "our DFT code", "energy_above_hull_meV_per_atom": 54, "magnetic_order": "antiferromagnetic"}, "run_times": {"this_property": ["Our DFT code, r²SCAN single point with Bader charges (18 atoms, 400 k-points, spin-polarised): 84 s on 16 vCPUs (AMD EPYC)."]}}